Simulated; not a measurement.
{"formula": "MnIn2PaO6", "space_group": "R3", "property": "relaxed structure and formation energy", "method": {"name": "r²SCAN+U (U = 1.7 eV on Mn)", "program": "dft", "known_error": "On oxides and halides with a U in our tests, it missed measured formation enthalpies by 0.03 eV per atom and volumes by 1% on average."}, "notes": ["A learned potential took the relaxation's first steps, and DFT finished it. No distortion of lower symmetry was looked for, except any that an order of spins or orbitals brings, so the crystal may be unstable against one.", "The values with spin–orbit coupling rest on a further run, with no atom moved and the spins started along c. All the others leave it out. With Pa to Cm we haven't tested the coupling's effect on the formation energy against measurement, and it can differ much between functionals and between programs.", "The hull is built from a list of measured and predicted phases of these elements, in the same method. Most of those were relaxed by a learned potential and then loosely by DFT, which in a few left the potential's cell as it was.", "The energies of the metals with a U, and of O₂, F₂ and Cl₂, each have a shift that is fitted to measured formation enthalpies.", "The states at the Fermi level are averaged over about 0.1 eV.", "A label such as In1 counts that element's sites, in the structure's order.", "Our list of phases has no other structure of this formula, so none was compared.", "Few compounds of Pa have been made, so a missing competing phase is likelier than usual.", "A partly filled 5f shell has several states in r²SCAN, and a calculation can end in one that is up to 0.1 eV per atom above the lowest, with another gap and another ranking of the magnetic orders.", "The moments on protactinium are the spins alone, without the orbital moment, which opposes the spin and is usually as large or larger. The real moments on protactinium, and their order, may be quite different, or they may vanish.", "Protactinium has no stable isotope, so this crystal is radioactive.", "r²SCAN puts the filled 5f levels of protactinium too high and the empty ones too low, which can close a gap, and then makes its magnetic order unreliable.", "r²SCAN+U can choose the wrong magnetic order, or give one to a crystal that really has none."], "caution": "Some of these results are doubtful; see the notes after them.", "values": {"formation_energy_eV_per_atom": -2.421, "energy_above_hull_meV_per_atom": 192, "band_gap_eV": 0.0, "states_at_fermi_level_per_eV_per_atom": 0.37, "unenhanced_sommerfeld_coefficient_mJ_per_K2_per_mol_of_atoms": 0.87, "density_g_per_cm3": 7.53, "volume_Å3_per_atom": 13.5, "magnetic_order": "ferromagnetic", "kind_of_order_is_decided_in_this_method": false, "net_moment_μB_per_formula_unit": 5.87, "formation_energy_with_spin_orbit_eV_per_atom": -2.423, "band_gap_with_spin_orbit_eV": 0.0, "dimensions_of_bonding": 3, "is_polar": true, "nearest_neighbours_Å": {"In–O": 2.13, "Mn–O": 2.19, "Pa–O": 2.23}, "neighbours": {"Mn": "6 O (3 at 2.19 and 3 at 2.30 Å) [MnO₆ octahedron, angles 77 to 106°]", "In1": "6 O (3 at 2.15 and 3 at 2.29 Å) [InO₆ octahedron, angles 77 to 105°]", "In2": "6 O (3 at 2.13 and 3 at 2.29 Å) [InO₆ octahedron, angles 78 to 104°]", "Pa": "6 O (3 at 2.23 and 3 at 2.32 Å) [PaO₆ octahedron, angles 77 to 107°]", "O1": "2 In at 2.15 and 2.29 Å, 1 Mn at 2.19 Å and 1 Pa at 2.32 Å", "O2": "2 In at 2.13 and 2.29 Å, 1 Pa at 2.23 Å and 1 Mn at 2.30 Å"}, "shortest_distances_of_other_pairs_Å": {"In–Pa": 3.18, "Mn–In": 3.18}, "lowest_mixture_of_other_formulas": [{"formula": "MnPa2O6", "space_group": "C2/c", "share_of_atoms": 0.45, "formation_energy_eV_per_atom": -3.568, "structure_is_from": "our own calculations"}, {"formula": "MnIn2O4", "space_group": "Fd-3m", "share_of_atoms": 0.35, "formation_energy_eV_per_atom": -1.954, "structure_is_from": "the Materials Project"}, {"formula": "InO", "space_group": "I4/mmm", "share_of_atoms": 0.2, "formation_energy_eV_per_atom": -1.621, "structure_is_from": "Alexandria"}], "energy_above_that_mixture_meV_per_atom": 192}, "structure": {"cell": {"a": 5.632, "c": 14.742}, "sites": [["Mn", "3a", 0, 0, 0], ["In", "3a", 0, 0, 0.2159], ["In", "3a", 0, 0, 0.7149], ["Pa", "3a", 0, 0, 0.4992], ["O", "9b", -0.0056, 0.7007, 0.6084], ["O", "9b", -0.0169, 0.2846, 0.1086]], "relaxed_in": "r²SCAN+U (U = 1.7 eV on Mn)", "before_relaxation": {"source": "a calculated one from the Alexandria database", "space_group": "R3", "cell": {"a": 5.704, "c": 15.151}, "sites": [["Mn", "3a", 0, 0, 0], ["In", "3a", 0, 0, 0.2141], ["In", "3a", 0, 0, 0.7166], ["Pa", "3a", 0, 0, 0.5038], ["O", "9b", 0.0062, 0.7066, 0.6027], ["O", "9b", 0.0075, 0.3036, 0.1043]]}}, "notes_on_the_results": {"notes": ["Through its 6 O, Mn shares a face with 1 In, edges with 3 In, and corners with 3 In and 6 Pa. Through its 6 O, In1 shares a face with 1 Mn, edges with 3 Pa, and corners with 3 Mn and 6 In (In–O–In 132 to 135°). Through its 6 O, In2 shares a face with 1 Pa, edges with 3 Mn, and corners with 6 In (In–O–In 132 to 135°) and 3 Pa. Through its 6 O, Pa shares a face with 1 In, edges with 3 In, and corners with 6 Mn and 3 In.", "The formation energy is relative to Mn's fitted energy, tetragonal In, tetragonal Pa and O₂'s fitted energy.", "The magnetic order is undecided, since the lowest states are too close to rank with confidence.", "Occupations of the d shells' natural orbitals, out of 1 for each spin, with U = 1.7 eV on Mn: Mn, majority 1.00 × 3, 0.99 × 2 and minority 0.08 × 2, 0.03, 0.02 × 2.", "The electrons with a U may settle in several states, and this is the lowest that a search found in this cell.", "The crystal comes out as a metal with its U, which suits insulators: a U favours moments, and an order of charges or orbitals that would open a gap can be missed."]}, "run_times": {"relaxation_and_ground_state": ["The learned potential PET-OMat, first guess at the structure, which DFT may not use (10 atoms): 8 s on 4 vCPUs (AMD EPYC).", "r²SCAN+U single point, 7 runs (10 atoms, spin-polarised): from 22 s (50 k-points, light settings) to 63 s (4×4×4 k-mesh) on 4 vCPUs (Intel Xeon), summing to 5.2 min.", "r²SCAN+U single point, 11 runs (spin-polarised): from 18 s (20 atoms, 108 k-points, light settings) to 1.9 min (20 atoms, 392 k-points) on 16 vCPUs (Intel Xeon), summing to 8.6 min.", "r²SCAN+U search for the lowest filling of the orbitals, 2 runs (10 atoms, 25 k-points, spin-polarised, light settings): 15 to 26 s each on 4 vCPUs (Intel Xeon).", "r²SCAN+U relaxation (10 atoms, 320 k-points, spin-polarised, 10 steps): 3.1 min on 16 vCPUs (Intel Xeon).", "r²SCAN+U single point with band energies (10 atoms, 784 k-points, bands at 294 k-points, spin-polarised): 90 s on 16 vCPUs (Intel Xeon).", "r²SCAN+U single point with density of states (10 atoms, 5×5×5 k-mesh, 10×10×10 k-mesh for the density of states, spin-polarised): 29 s on 16 vCPUs (Intel Xeon).", "r²SCAN+U+SOC single point with density of states (10 atoms, 5×5×5 k-mesh, 10×10×10 k-mesh for the density of states): 81 s on 16 vCPUs (AMD EPYC).", "Together these used 4.4 vCPU-hours."]}}